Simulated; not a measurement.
{"formula": "RbDyS2", "space_group": "R-3m", "property": "band gap", "method": {"name": "HSE06, without phonons or spin–orbit coupling", "program": "our DFT code", "known_error": "In our tests on six semiconductors with 4f electrons in the core, HSE06's gap was narrower than the measured one, mostly an edge of absorption, by 0.35 eV on average and by up to 0.6."}, "notes": ["Real 4f levels can lie within the gap, and absorb light below it.", "Coordinates of k are in the reciprocal axes of the conventional cell.", "The remaining notes are on the crystal's structure and ground state.", "Dy is calculated as trivalent, with its 4f electrons held in the core, so their moment and levels are left out. Its PAW file is pslibrary's, regenerated with an added f projector that was set by agreement with VASP."], "structure": {"cell": {"a": 4.036, "c": 22.828}, "sites": [["Rb", "3a", 0, 0, 0], ["Dy", "3b", 0, 0, 0.5], ["S", "6c", 0, 0, 0.2312]], "relaxed_in": "r²SCAN+rVV10", "starting_structure": "a measured one from the Crystallography Open Database"}, "values": {"band_gap_eV": 3.19, "gap_type": "indirect", "valence_top_at": "Γ", "conduction_bottom_at": "zone-boundary point k = (0, 0.5, 1)", "least_direct_gap_eV": 3.92, "least_direct_gap_at": "zone-boundary point k = (0, 0.5, 1)"}, "ground_state": {"method": "r²SCAN+rVV10", "program": "our DFT code", "energy_above_hull_meV_per_atom": 0, "band_gap_eV": 2.59, "magnetic_order_without_4f_moments": "none"}, "run_times": {"this_property": ["Our DFT code, HSE06 single point with band energies (4 atoms, 100 k-points, bands at 1 k-point): 17 s on 16 vCPUs (AMD EPYC)."]}}